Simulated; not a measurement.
{"step": "CH2CN* → CHCN* + H*", "face": "NiAl(100)", "about": "Part of a network of reactions for the thermal atomic layer deposition of NiAl on itself. The slab was cut from the crystal at rev-vdW-DF2's lattice (a = 2.881 Å), and is 8.6 Å thick, with its lowest 57% of atoms held and Al outermost. In rev-vdW-DF2 its surface energy is 26% above that of the lowest face that was tried, (110), at chemical potentials midway between those of the film's equilibria with its two neighbouring solids. In rev-vdW-DF2's tests of this slab with Cl, CO and an adatom, a finer k-mesh than the energies' moved an energy of adsorption by up to 0.02 eV (1.4%), a wider cell (where the site was the same) by 0.007 eV (0.4%), and more held layers by 0.03 eV (1.9%), where the percentages are of those energies' mean size.", "method": "Plane-wave PAW DFT in our DFT code. rev-vdW-DF2 made the structures and vibrations, from starts that learned potentials proposed, and r²SCAN+rVV10, optB88-vdW and RPBE are single points on those structures. optB88-vdW is close kin to rev-vdW-DF2, so their agreement shows little, and RPBE has no dispersion, so it binds large fragments too weakly. A star marks what is adsorbed. Each fragment is alone in its cell on a clean face, where a film that grows is crowded and rough. Energies are electronic, with no zero-point energy unless they say so. The slab is Al48Ni36, with its lowest 48 atoms held, in a cell of 1.00 nm² by 25 Å, with a dipole correction. Its k-mesh is 2×2 shifted for structures and 3×3 shifted for energies, which are extrapolated from a Gaussian smearing of 0.2 eV. Each energy had a search for lower electronic states. rev-vdW-DF2's also tested for a magnet, and the other methods have spin only where it found one. Wavenumbers are with the slab held still, so by the reduced mass the stretch of a bond to one of its atoms is too low, by up to about half where that atom is much the lighter. Reactants and products are each at their lowest found, and apart, from runs that aren't among those timed here. Atoms count as bonded within 1.22 times the sum of their covalent radii plus 0.1 Å, and hollows of different stacking aren't told apart.", "search": "The learned potential PET-MAD began 18 scans and 40 guesses with the bonds half made, and refined the lowest, which it also tried at 24 other places. Another learned potential climbed from 32 copies of the lowest tops. DFT tried 3 of the lowest paths, and a lower one may exist. Moves between sites and conformers are taken to be faster than the step. One calculator jumped between all these structures, which is the likely cause of any warning on its trajectory's energy.", "known_errors": ["Against 15 barriers of small molecules on Ru, Rh, Ir and NiAl, derived from measurements (three are those of functionals that match molecular beams, one of them RPBE), the mean absolute error was 0.41 eV (46% of the mean size) in rev-vdW-DF2, 0.50 (55%) in r²SCAN+rVV10, 0.35 (39%) in optB88-vdW and 0.16 (18%) in RPBE. On average rev-vdW-DF2 put the 7 from the gas 0.56 eV (77%) too low, the 5 splittings on the surface 0.29 eV (31%) too low and the 3 recombinations 0.28 eV (22%) too high. In rev-vdW-DF2, 29 differences between them of over 0.2 eV (0.87 on average) were 58% off, and 86% had the right sign. So rev-vdW-DF2 missed our pass mark (0.2 eV and 25%, with differences under 50% off and 85% right in sign). RPBE met it. Trends between faces are barely tested. No measured case had a halogen, a precursor or a large ligand, or was on Mo or a silicide.", "A random 162 steps were searched again on PET-MAD alone, about three times as hard and from another seed. In rev-vdW-DF2 its top was over 0.1 eV lower (about 14% of a typical barrier) in 24, and that much higher in 11. Only 10 of the lower ones were converged saddles that lead to the products, and those were at most 0.5 eV lower.", "As a test of the program alone, VASP made r²SCAN+rVV10 single points on the same structures for 1099 steps of smaller fragments without spin. Its barriers differed from our DFT code's by a mean 0.004 eV (0.6% of their mean size), and by at most 0.03."], "outcome": "The top is a saddle that was converged on DFT's forces, with a negative curvature along its mode. DFT relaxations from its two sides gave the structures before and after it. Those could stop at 0.05 eV/Å, so either may be a shelf and no true minimum.", "top_above_the_reactants_eV": {"rev-vdW-DF2": 1.63, "r²SCAN+rVV10": 1.71, "optB88-vdW": 1.65, "RPBE": 1.58, "range": "0.13 eV, 8% of their mean size (0.08 eV without RPBE)"}, "reaction_energy_eV": {"rev-vdW-DF2": 0.27, "r²SCAN+rVV10": 0.19, "optB88-vdW": 0.25, "RPBE": 0.23, "range": "0.08 eV, 34% of their mean size (0.08 eV without RPBE)", "signs": "agree"}, "rates": {"about": "By transition-state theory, at kT/h over the highest in free energy of the top and the two sides, with no tunnelling, diffusion or count of equivalent paths. Where two fragments meet, a constant is per site, and is to be multiplied by both coverages. The adsorbate's atoms vibrate harmonically on a rigid slab, with imaginary modes and those under 50 cm⁻¹ raised to that, which understates the entropy of what is loosely bound.", "°C": [200, 300, 400], "forward": {"rev-vdW-DF2_zero_point_change_to_the_top_eV": -0.19, "rev-vdW-DF2_prefactor_over_the_top_at_300_°C_per_s": "3.0e+13", "log10_rate_constant_per_s": {"rev-vdW-DF2": [-1.9, 0.9, 2.8], "r²SCAN+rVV10": [-2.7, 0.2, 2.2], "optB88-vdW": [-2.2, 0.7, 2.7], "RPBE": [-1.4, 1.3, 3.2], "range": [1.3, 1.1, 1.0], "range_without_RPBE": [0.8, 0.7, 0.6]}}, "backward": {"rev-vdW-DF2_zero_point_change_to_the_top_eV": -0.05, "rev-vdW-DF2_prefactor_over_the_top_at_300_°C_per_s": "7.4e+12", "log10_rate_constant_per_s": {"rev-vdW-DF2": [-1.1, 1.4, 3.1], "r²SCAN+rVV10": [-2.9, -0.1, 1.9], "optB88-vdW": [-1.6, 0.9, 2.7], "RPBE": [-1.0, 1.5, 3.2], "range": [1.9, 1.6, 1.3], "range_without_RPBE": [1.8, 1.5, 1.2]}}}, "in_rev-vdW-DF2": {"apart": {"CH2CN*": "C to 1 Al; C to 2 Al; N to 2 Al", "CHCN*": "C to 2 Al; N to 2 Al", "H*": "H to 1 Al"}, "along_the_path": {"before": {"eV_against_the_top_on_the_structures_mesh": -0.97, "parting_C1–H2_Å": 1.1, "bonded": "C to 1 Al; N to 1 Al"}, "top": {"eV_against_the_top_on_the_structures_mesh": 0.0, "parting_C1–H2_Å": 1.51, "bonded": "C to 1 Al; H to 1 Al; N to 2 Al"}, "after": {"eV_against_the_top_on_the_structures_mesh": -0.79, "parting_C1–H2_Å": 2.93, "bonded": "C to 1 Al; H to 1 Al; N to 2 Al"}}, "at_the_top": {"bonds_to_the_slab_Å": {"C1–Al(s)": [2.11], "H2–Al(s)": [1.78], "N5–Al(s)": [1.97, 2.11]}, "own_bonds_Å": {"C1–H3": 1.09, "C1–C4": 1.33, "C4–N5": 1.25}, "bader_charge_e": -1.94, "bader_charges_e": {"C1": -0.48, "H2": -0.4, "H3": 0.09, "C4": 0.53, "N5": -1.69}, "work_function_eV": {"clean": 4.22, "with_it": 4.17}, "largest_move_of_a_slab_atom_Å": 0.18, "wavenumbers_cm-1": "1011i 168 169 235 298 363 497 560 694 796 919 1128 1216 1760 3111", "structure_Å": "C1 0.00 0.00 2.02; H2 -1.01 1.06 1.64; H3 0.57 0.41 2.85; C4 -0.75 -1.10 2.03; N5 -1.69 -1.74 1.51; Al(s) 0.78 -0.10 0.06; Al(s) -1.64 1.50 0.03; Al(s) -3.06 -0.98 0.09; Al(s) -0.87 -2.63 -0.05"}}, "run_times": ["a search for a fragment's poses with the learned potential PET-MAD (89 atoms): 408 s on 16 vCPUs (AMD EPYC).", "a search for a step's saddles with the learned potential PET-MAD (89 atoms): 1,072 s on 16 vCPUs (AMD EPYC).", "rev-vdW-DF2 search for a saddle and its ends in our DFT code, with the learned potential PET-MAD choosing the steps, 2 runs (89 atoms): 397 to 1,259 s each on 16 vCPUs (Intel Xeon).", "rev-vdW-DF2 relaxation of a slab in our DFT code (84 atoms): 53 s on 16 vCPUs (Intel Xeon).", "rev-vdW-DF2 single point on a slab in our DFT code, with a search for lower electronic states, 3 runs (84 to 89 atoms): 25 to 618 s each on 16 vCPUs (AMD EPYC, Intel Xeon).", "r²SCAN+rVV10 single point on a slab in our DFT code, with a search for lower electronic states, 2 runs (84 to 89 atoms): 123 to 214 s each on 16 vCPUs (AMD EPYC, Intel Xeon).", "optB88-vdW single point on a slab in our DFT code, with a search for lower electronic states, 2 runs (84 to 89 atoms): 37 to 72 s each on 16 vCPUs (AMD EPYC).", "RPBE single point on a slab in our DFT code, with a search for lower electronic states, 2 runs (84 to 89 atoms): 58 to 94 s each on 16 vCPUs (Intel Xeon).", "searches for saddles and their ends with a learned potential, and not DFT (89 atoms): 8 s on one shared H100.", "rev-vdW-DF2 force constants of an adsorbate by finite differences in our DFT code (89 atoms): 1,116 s on 16 vCPUs (AMD EPYC)."]}